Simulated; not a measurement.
{"material": "SnP₃ on Ge(001)", "family": "metallic compounds on silicon and germanium", "design": {"semiconductor": "Ge", "face": "(001)", "contact": "SnP3"}, "name": "SnP₃ on Ge(001)", "semiconductor": "Ge", "semiconductor_face": "(001)", "contact": "SnP3", "contact_structure": "relaxed from COD 1527463", "contact_space_group": "R-3m", "spin": "none, so any magnetic order is left out", "terminating_element": null, "segregated_element": null, "method": "Periodic cells of alternating semiconductor and contact, each with two interfaces and its own orientation of the contact, which takes the strain. The learned potential PET-MAD chose each cell's endings and arrangement. Our DFT code then relaxed all but the semiconductor's middle in r²SCAN (PAW, 480 eV). A barrier joins r²SCAN's Fermi level to the bulk's HSE06 band edges through the electrostatic potential in that middle, with spin–orbit coupling in the valence edge. It and the interface energy are means of the cell's two interfaces. The interface energy is against the bulk semiconductor and the strained contact, whose strain energy is the learned potential's, at the chemical potentials given, which are in the middle of any range that is left free, and against the pure element for any added atoms. That with no reservoir has each cell at the potentials that favour it least, of those that the two crystals allow. A relaxation has settled once its forces are under 0.12 eV/Å and the next step promises under 0.03 eV, or once they are under 0.35 eV/Å and two steps have gained under 0.03 eV.", "check_against_measurements": {"summary": "This method failed its comparison with measurements on such contacts. Against published barriers of 12 compound contacts on Si and Ge, half of them sputtered nitrides and most with one reading, it was 0.30 eV off (root mean square). The difference between two contacts was 0.36 eV off, which is worse than the 0.26 eV of predicting none, and had the right sign in only 7 of 18 pairs that differ by 0.2 eV or more. Three of the nitrides, including the worst miss, had an amorphous layer at the interface, which the calculation lacks, but it fails without them too. SiGe and interface energies are unchecked. So these values are this method's, and aren't known to be a real contact's.", "properties": {}}, "known_limit": "In the comparison with measurements, six of the seven contacts on Ge whose electron barriers were calculated under 0.35 eV measure 0.49 to 0.60 eV. So a low calculated electron barrier on Ge, or a high one for holes, is probably not a real contact's.", "notes": ["with one cell, the barrier is that of the arrangement found, and another search could give a different one", "every interface is clean and at 0 K; the search lets the outer 3 to 4 Å of each crystal mix, which for a reactive metal can take up most or all of the contact, as that may be only 11 Å thick", "the search is short and can miss the lowest arrangement, and the barriers have no image lowering or band bending", "the k-mesh is shifted to leave out the zone's centre, so states at a band's very edge aren't sampled; a negative barrier means that the Fermi level lies in the band, and its size is rough", "VASP supplied the band edges' small steps from the k-mesh to the true extrema, and the spin–orbit shift"], "caution": "Some of these results are doubtful; see the notes after them.", "electron_barrier_eV": 0.37, "hole_barrier_eV": 0.28, "hse06_band_gap_eV": 0.65, "interface_energy_J_per_m2": 0.61, "interface_energy_with_no_reservoir_J_per_m2": 0.63, "values_are": "means over the cells", "cells_without_a_result": 0, "barrier_standard_error_eV": 0.15, "barrier_standard_error_is": "from the difference between a cell's two interfaces", "chemical_potentials_against_the_elements_eV": {"Ge": 0.0, "Sn": -0.11, "P": -0.04}, "cells": [{"contact_face": "(11-23)", "contact_strains_percent": [2.9, -5.3], "area_angstrom2": 64.4, "formula": "Ge72P29Sn11", "electron_barrier_eV": 0.37, "hole_barrier_eV": 0.28, "interface_energy_J_per_m2": 0.61, "rough_electron_barriers_at_the_semiconductors_upper_and_lower_faces_from_the_field_in_its_middle_eV": [0.52, 0.22], "k_mesh": [6, 2, 1], "largest_force_eV_per_angstrom": 0.06, "relaxation_settled": true, "thickest_mixed_layer_angstrom": 0.0, "contact_atoms": 40, "contact_atoms_over_3.6_angstrom_from_the_semiconductors": 28, "structure_from_the_learned_potential": {"lattice_angstrom": [[4.013, 4.013, 0.0], [-8.027, 8.027, 0.0], [-0.506, -1.63, 39.505]], "species": ["P", "Sn", "P", "P", "P", "Sn", "P", "P", "P", "Sn", "Sn", "P", "Ge", "Ge", "Ge", "Ge", "Ge", "Ge", "Ge", "Ge", "Ge", "Ge", "Ge", "Ge", "Ge", "Ge", "Ge", "Ge", "Ge", "Ge", "Ge", "Ge", "Ge", "Ge", "Ge", "Ge", "Ge", "Ge", "Ge", "Ge", "Ge", "Ge", "Ge", "Ge", "Ge", "Ge", "Ge", "Ge", "Ge", "Ge", "Ge", "Ge", "Ge", "Ge", "Ge", "Ge", "Ge", "Ge", "Ge", "Ge", "Ge", "Ge", "Ge", "Ge", "Ge", "Ge", "Ge", "Ge", "Ge", "Ge", "Ge", "Ge", "Ge", "Ge", "Ge", "Ge", "Ge", "Ge", "Ge", "Ge", "Ge", "Ge", "Ge", "Ge", "P", "P", "P", "Sn", "Sn", "P", "P", "P", "P", "P", "Sn", "P", "P", "Sn", "P", "P", "P", "P", "Sn", "P", "P", "Sn", "P", "P", "P", "P", "Sn", "P"], "cartesian_positions_angstrom": [[-4.836, 8.523, -16.233], [-2.413, 2.833, -15.828], [-6.307, 6.942, -15.687], [-0.145, 4.889, -15.213], [-4.946, 5.27, -15.03], [-2.825, 7.408, -14.794], [1.309, 3.367, -14.512], [-0.131, 1.935, -13.6], [-1.063, 5.776, -13.412], [-6.78, 7.81, -13.271], [-3.272, 4.137, -13.098], [-4.236, 8.041, -12.577], [-3.909, 10.099, -11.435], [0.007, 2.696, -11.344], [-0.053, 5.239, -11.309], [-4.0, 6.031, -11.306], [1.993, 6.049, -10.072], [2.045, 2.119, -10.04], [-1.986, 9.985, -9.901], [-1.982, 5.99, -9.911], [-6.015, 8.077, -8.6], [2.072, 4.075, -8.561], [-2.092, 3.98, -8.522], [-1.962, 7.992, -8.481], [-0.0, 4.006, -7.166], [-4.019, 8.033, -7.132], [0.035, 0.034, -7.11], [-0.005, 8.014, -7.029], [0.009, 2.031, -5.686], [-0.005, 5.982, -5.674], [-4.019, 6.04, -5.672], [-4.007, 10.043, -5.696], [-2.007, 10.033, -4.257], [2.007, 2.007, -4.257], [2.007, 6.02, -4.257], [-2.007, 6.02, -4.257], [-6.02, 8.027, -2.838], [2.007, 4.013, -2.838], [-2.007, 4.013, -2.838], [-2.007, 8.027, -2.838], [0.0, 8.027, -1.419], [-4.013, 8.027, -1.419], [4.013, 4.013, -1.419], [0.0, 4.013, -1.419], [-4.013, 6.02, 0.0], [-4.013, 10.033, 0.0], [0.0, 2.007, 0.0], [0.0, 6.02, 0.0], [2.007, 6.02, 1.419], [-2.007, 6.02, 1.419], [-2.007, 10.033, 1.419], [2.007, 2.007, 1.419], [-2.007, 4.013, 2.838], [-2.007, 8.027, 2.838], [-6.02, 8.027, 2.838], [2.007, 4.013, 2.838], [4.013, 4.013, 4.257], [0.0, 4.013, 4.257], [0.0, 8.027, 4.257], [-4.013, 8.027, 4.257], [-0.003, 2.006, 5.675], [-0.013, 6.022, 5.687], [-4.014, 6.02, 5.684], [-4.012, 10.03, 5.684], [-6.026, 9.977, 7.099], [-2.01, 2.053, 7.096], [-6.018, 6.042, 7.112], [-2.019, 5.994, 7.125], [2.001, 4.009, 8.409], [-2.012, 8.032, 8.492], [-6.016, 8.005, 8.614], [-2.025, 4.016, 8.615], [3.896, 3.974, 9.92], [0.101, 4.035, 9.918], [-3.927, 8.018, 10.006], [-0.102, 8.023, 10.013], [-0.02, 1.998, 11.284], [-4.072, 10.04, 11.436], [-0.032, 5.986, 11.443], [-3.974, 6.018, 11.472], [-1.988, 2.713, 12.618], [-6.109, 9.338, 12.712], [-6.048, 6.693, 12.708], [-1.98, 5.283, 12.836], [1.229, 2.752, 14.468], [-3.461, 8.145, 14.782], [-1.852, 9.606, 14.768], [-1.128, 1.733, 14.944], [-1.925, 6.109, 15.494], [-3.766, 4.174, 16.079], [-5.478, 10.44, 16.18], [4.165, 3.627, 15.453], [-4.306, 8.662, 16.753], [1.621, 6.662, 17.024], [-6.083, 6.842, 17.242], [0.147, 5.007, 17.282], [-0.538, 8.835, 18.047], [1.671, 3.244, 18.578], [-2.078, 7.269, 18.446], [-0.099, 1.212, 18.878], [-0.708, 5.697, 19.206], [-6.779, 7.66, 19.677], [-2.48, 3.754, 19.672], [-4.282, 10.077, 20.052], [-0.936, 1.917, 20.796], [-2.734, 8.085, 20.88], [1.588, 4.327, 21.232], [-4.606, 6.123, 21.325], [-5.072, 10.776, 22.0], [-3.191, 4.583, 22.078], [-6.928, 8.87, 22.489], [-0.597, 6.947, 22.557]]}, "structure_relaxed_in_r2scan": {"lattice_angstrom": [[4.013, 4.013, 0.0], [-8.027, 8.027, 0.0], [-0.553, -1.545, 39.39]], "species": ["P", "Sn", "P", "P", "P", "Sn", "P", "P", "P", "Sn", "Sn", "P", "Ge", "Ge", "Ge", "Ge", "Ge", "Ge", "Ge", "Ge", "Ge", "Ge", "Ge", "Ge", "Ge", "Ge", "Ge", "Ge", "Ge", "Ge", "Ge", "Ge", "Ge", "Ge", "Ge", "Ge", "Ge", "Ge", "Ge", "Ge", "Ge", "Ge", "Ge", "Ge", "Ge", "Ge", "Ge", "Ge", "Ge", "Ge", "Ge", "Ge", "Ge", "Ge", "Ge", "Ge", "Ge", "Ge", "Ge", "Ge", "Ge", "Ge", "Ge", "Ge", "Ge", "Ge", "Ge", "Ge", "Ge", "Ge", "Ge", "Ge", "Ge", "Ge", "Ge", "Ge", "Ge", "Ge", "Ge", "Ge", "Ge", "Ge", "Ge", "Ge", "P", "P", "P", "Sn", "Sn", "P", "P", "P", "P", "P", "Sn", "P", "P", "Sn", "P", "P", "P", "P", "Sn", "P", "P", "Sn", "P", "P", "P", "P", "Sn", "P"], "cartesian_positions_angstrom": [[-4.82, 8.507, -16.224], [-2.315, 2.828, -15.657], [-6.266, 6.944, -15.658], [-0.162, 4.873, -15.21], [-4.806, 5.344, -14.908], [-2.767, 7.457, -14.7], [1.316, 3.378, -14.483], [-0.114, 1.933, -13.57], [-1.071, 5.733, -13.366], [-6.783, 7.813, -13.237], [-3.218, 4.023, -12.942], [-4.247, 8.035, -12.537], [-3.915, 10.074, -11.414], [-0.017, 2.677, -11.313], [-0.095, 5.21, -11.271], [-4.023, 6.026, -11.293], [1.967, 6.028, -10.054], [2.034, 2.114, -10.008], [-1.995, 9.989, -9.883], [-2.018, 5.982, -9.884], [-6.022, 8.066, -8.587], [2.049, 4.061, -8.527], [-2.11, 3.969, -8.504], [-1.974, 7.992, -8.475], [-0.018, 4.002, -7.155], [-4.026, 8.031, -7.129], [0.029, 0.038, -7.101], [-0.02, 8.014, -7.023], [0.005, 2.028, -5.68], [-0.008, 5.984, -5.674], [-4.02, 6.039, -5.67], [-4.008, 10.042, -5.697], [-2.007, 10.033, -4.257], [2.007, 2.007, -4.257], [2.007, 6.02, -4.257], [-2.007, 6.02, -4.257], [-6.02, 8.027, -2.838], [2.007, 4.013, -2.838], [-2.007, 4.013, -2.838], [-2.007, 8.027, -2.838], [0.0, 8.027, -1.419], [-4.013, 8.027, -1.419], [4.013, 4.013, -1.419], [0.0, 4.013, -1.419], [-4.013, 6.02, 0.0], [-4.013, 10.033, 0.0], [0.0, 2.007, 0.0], [0.0, 6.02, 0.0], [2.007, 6.02, 1.419], [-2.007, 6.02, 1.419], [-2.007, 10.033, 1.419], [2.007, 2.007, 1.419], [-2.007, 4.013, 2.838], [-2.007, 8.027, 2.838], [-6.02, 8.027, 2.838], [2.007, 4.013, 2.838], [4.013, 4.013, 4.257], [0.0, 4.013, 4.257], [0.0, 8.027, 4.257], [-4.013, 8.027, 4.257], [0.001, 2.005, 5.674], [-0.01, 6.021, 5.685], [-4.011, 6.021, 5.681], [-4.01, 10.03, 5.683], [-6.022, 9.978, 7.099], [-2.006, 2.049, 7.093], [-6.012, 6.045, 7.107], [-2.015, 5.994, 7.122], [2.009, 4.007, 8.403], [-2.009, 8.037, 8.478], [-6.008, 8.005, 8.614], [-2.024, 4.012, 8.61], [3.904, 3.967, 9.91], [0.102, 4.023, 9.899], [-3.915, 8.02, 9.994], [-0.097, 8.026, 9.996], [-0.01, 1.99, 11.26], [-4.051, 10.04, 11.44], [-0.037, 5.975, 11.411], [-3.976, 6.019, 11.454], [-2.0, 2.697, 12.564], [-6.102, 9.358, 12.69], [-6.035, 6.728, 12.698], [-1.967, 5.257, 12.802], [1.216, 2.78, 14.436], [-3.412, 8.142, 14.758], [-1.73, 9.515, 14.676], [-1.145, 1.781, 14.907], [-1.926, 6.054, 15.472], [-3.788, 4.132, 16.015], [-5.505, 10.436, 16.177], [4.069, 3.631, 15.361], [-4.299, 8.663, 16.715], [1.615, 6.644, 16.985], [-6.138, 6.816, 17.079], [0.154, 5.03, 17.318], [-0.574, 8.863, 17.972], [1.647, 3.198, 18.594], [-2.07, 7.31, 18.503], [-0.179, 1.146, 18.766], [-0.678, 5.746, 19.237], [-6.807, 7.62, 19.558], [-2.508, 3.796, 19.619], [-4.256, 10.081, 20.106], [-0.963, 1.927, 20.68], [-2.693, 8.121, 20.957], [1.593, 4.396, 21.272], [-4.592, 6.167, 21.245], [-5.032, 10.852, 22.038], [-3.167, 4.628, 22.018], [-6.939, 8.947, 22.392], [-0.56, 7.027, 22.566]]}}], "notes_on_the_results": {"notes": ["at electron barriers under 0.28 eV the Fermi level is inside r²SCAN's own conduction band, whose electrons may hold the barrier up"]}, "run_times": ["structure search with the learned potential PET-MAD (112 atoms): 585 s on 16 vCPUs (AMD EPYC).", "r²SCAN relaxation in our DFT code (112 atoms): 151 s on 16 vCPUs (Intel Xeon).", "r²SCAN single point in our DFT code (112 atoms): 414 s on 16 vCPUs (Intel Xeon)."]}